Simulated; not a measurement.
{"formula": "TlScF4", "space_group": "C2/c", "property": "pair of antisites", "of": {"defect": "Sc and Tl on each other's sites", "charge": 0}, "method": {"name": "r²SCAN supercell, relaxed in a fixed cell", "program": "dft", "known_error": "It wasn't checked against measurement; in our tests larger cells changed it by up to 0.52 eV, and may change it by more where the two atoms aren't neighbours or leave their sites."}, "notes": ["Two nearby atoms of unlike elements, from among Sc and Tl, were exchanged in a supercell of 72 atoms that repeats every 10.9 Å, and all atoms were relaxed in the fixed cell.", "Only the neutral defect was calculated, though in a crystal with a gap a charged one may cost less.", "The values leave out spin–orbit coupling.", "The remaining notes are on the crystal's structure and ground state.", "The gap of a halide in r²SCAN is typically 25 to 35% too narrow, by our tests.", "With spin–orbit coupling a gap in r²SCAN is usually too narrow, so it needn't be nearer the real one than the gap without."], "structure": {"cell": {"a": 13.614, "b": 5.314, "c": 5.691, "beta": 107.24}, "sites": [["Tl", "4e", 0, 0.2343, 0.25], ["Sc", "4c", 0.25, 0.25, 0], ["F", "8f", 0.1076, 0.3761, 0.9308], ["F", "8f", 0.2093, 0.0472, 0.6802]], "relaxed_in": "r²SCAN", "starting_structure": "a calculated one from the Alexandria database"}, "values": {"energy_to_exchange_two_nearby_atoms_eV": 1.71}, "ground_state": {"method": "r²SCAN", "program": "dft", "energy_above_hull_meV_per_atom": 0, "magnetic_order": "none"}, "notes_on_the_results": {"notes": ["The cheapest pair is Sc–Tl (4.17 Å), whose exchange takes 1.71 eV.", "The mean distance to the atoms that were nearest to each site goes from 2.02 to 2.74 Å with Tl on Sc's site (6 F, which end at 2.48 to 3.33 Å) and from 2.66 to 2.08 Å with Sc on Tl's site (4 F). Those atoms are each site's nearest before the swap, and needn't be so afterwards. The distances that shorten by 0.4 Å or more, to under 3.6 Å, are 1 F–Sc from 3.58 to 1.90 Å, 2 F–Sc from 2.57 to 2.05 Å, 2 F–Sc from 2.75 to 2.11 Å, 1 F–Sc from 3.31 to 2.13 Å, 3 F–Tl from 3.32 to 2.79 Å, 1 F–Tl from 3.79 to 2.79 Å and 19 more, which may include new bonds. In all, 1 Sc and 4 F move by 0.7 to 2.5 Å.", "The crystal's gap in r²SCAN is 4.94 eV, and the swap leaves no level deep in it, and no free electrons or holes. Its empty levels lie down to about 0.3 eV under the conduction band, and its filled levels lie up to about 0.2 eV above the valence band.", "One Tl lies 6.6 Å away, about as far as the supercell reaches, yet its bond to one F, which is 4.1 Å from the defect, goes from 2.75 to 2.99 Å. So the distortion may be that of the defect and its copies together, and a lone one's may differ. A learned potential (PET-OMat) gave DFT its first guesses, and found no other low minimum by pushing the atoms around this pair, leaving aside any in which it goes back. Also relaxed: Sc–Tl (4.27 Å), 0.94 eV higher. Further pairs were relaxed only with that potential, which puts Sc–Tl (4.60 Å) higher, though it can misrank them, but can't rule out Sc–Tl (4.06 Å)."]}, "run_times": {"this_property": ["The learned potential PET-OMat, relaxations of a supercell with an antisite pair (72 atoms, 4 defect positions): 2.0 min on 16 vCPUs (AMD EPYC).", "r²SCAN relaxation in a fixed cell, 3 runs (72 atoms, 9 k-points): from 30 s (7 steps) to 55 s (5 steps) on 16 vCPUs, summing to 2.3 min.", "r²SCAN single point, 5 runs (72 atoms): from 24 s to 60 s (both of those: 9 k-points, spin-polarised) on 16 vCPUs, summing to 3.1 min.", "r²SCAN single point, 2 runs (12 atoms): 19 s (54 k-points) and 30 s (108 k-points) on 4 vCPUs (Intel Xeon).", "Together these used 2.0 vCPU-hours.", "Its runs, timed or not, include those on the perfect crystal."]}}